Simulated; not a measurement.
{"formula": "Sc2NiB6", "space_group": "Pbam", "property": "orbital make-up of the electronic states", "method": {"name": "r²SCAN, with Löwdin's projections of the states", "program": "our DFT code", "known_error": "In our tests on 61 crystals, our DFT code and VASP agreed within 0.05 eV on a centre and 1 point on a share nine times in ten, but another choice of orbitals often changes a share by 10 to 60% of itself, and typically moves a centre by 0.1 eV, or by 0.3 for an early metal's d and 0.7 for a metal's p."}, "notes": ["Our DFT code projects the states on free atoms' orbitals, made orthogonal by Löwdin's method, and our own script averages over energy, so counts and shares are approximate.", "A shell's centre is the mean energy of the middle 80% of its filled states, over all its element's atoms, and its marks are the means around their 10% and 90% points. Its count includes its share of the bonds, so a formally empty shell has one too.", "Energies are from the Fermi level, and states are counted down to −12 eV, or −17 for Sc 3d and B 2p. A shell may have gaps between its marks, so its centre is a mean and needn't be a level. Weight in a distant band can pull a mark far out, and the centre too.", "Densities of states are of both spins, and are converged to about 5%, except beside narrow peaks and in dips. Those at the Fermi level are averaged over about 0.1 eV, so beside a steep edge they take in its tail.", "The rest of the states lies in shells that aren't named, such as most elements' outer s, or in no orbital, as between the atoms. Most metals' empty p shells aren't projected on, so their neighbours' counts and shares take in part of that weight.", "The d shell of Sc is wide enough to take in part of the neighbours' states, so its weight in the filled states and at the Fermi level can be too high."], "values": {"filled_shells": {"Sc 3d": {"electrons_per_atom": 1.8, "centre_eV": -3.32, "lower_mark_eV": -8.7, "upper_mark_eV": -0.4}, "Ni 3d": {"electrons_per_atom": 8.6, "centre_eV": -2.94, "lower_mark_eV": -4.8, "upper_mark_eV": -1.0}, "B 2p": {"electrons_per_atom": 2.6, "centre_eV": -4.59, "lower_mark_eV": -9.4, "upper_mark_eV": -1.6}}, "states_at_the_fermi_level_per_eV_per_atom": 0.33, "mean_states_per_eV_per_atom_in_ranges_from_the_fermi_level": {"−1.5 to 0 eV": 0.25, "−0.3 to 0 eV": 0.36, "0 to 0.3 eV": 0.33, "0 to 1.5 eV": 0.23}, "shares_at_the_fermi_level_percent": {"B 2p": 34, "Sc 3d": 31, "Ni 3d": 30, "the rest": 5}, "states_at_the_fermi_level_per_eV_per_atom_of_its_element": {"Sc 3d": 0.46, "Ni 3d": 0.89, "B 2p": 0.17}}, "structure": {"cell": {"a": 8.831, "b": 11.125, "c": 3.353}, "sites": [["Sc", "4g", 0.0555, 0.1291, 0], ["Sc", "4g", 0.1765, 0.4152, 0], ["Ni", "4g", 0.1431, 0.6816, 0], ["B", "4h", 0.0162, 0.2886, 0.5], ["B", "4h", 0.0536, 0.5646, 0.5], ["B", "4h", 0.1024, 0.9729, 0.5], ["B", "4h", 0.135, 0.8189, 0.5], ["B", "4h", 0.203, 0.239, 0.5], ["B", "4h", 0.2499, 0.0804, 0.5]], "relaxed_in": "r²SCAN", "starting_structure": "a calculated one from the Open Quantum Materials Database"}, "ground_state": {"method": "r²SCAN", "program": "our DFT code", "energy_above_hull_meV_per_atom": 0, "magnetic_order": "none"}, "notes_on_the_results": {"notes": ["Within 1.5 eV of the Fermi level the density of states, per eV and atom and averaged over about 0.1 eV, is highest (0.44) at −0.30 eV. It stays above half of that from −0.68 to +0.62 eV. Within 1.5 eV of the Fermi level it is lowest (0.064) at −0.95 eV."]}, "run_times": {"this_property": ["Our DFT code, r²SCAN single point with density of states (36 atoms, 176 k-points, 960-point k-mesh for the density of states): 1.7 min on 16 vCPUs (AMD EPYC)."]}}